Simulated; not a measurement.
{"formula": "BaPdCr2O8", "space_group": "P-3", "property": "core-level shift in X-ray photoemission", "of": {"line": "Pd 3d", "reference": "palladium, in space group 225"}, "method": {"name": "r²SCAN without spin–orbit coupling, with a core electron taken out of one atom in a supercell of 36 atoms, and the valence electrons relaxed (ΔSCF). Our own script subtracts the reference crystal's result", "program": "VASP 6.6.1, with our DFT code and pydefect 0.10.1 for a charged supercell's images", "known_error": "Our only tests on magnets were ten lines of Fe, Co, Ni, NiO, Co₃Sn₂S₂, CuBi₂O₄ and VN (to which r²SCAN gives moments), of which divalent Cu's lay 1.5 eV below the measured one, and the others from 0.7 below to 0.4 above, while in ionic oxides without moments most lines were about 1 eV too high."}, "notes": ["The hole leaves the supercell charged. The screening part includes a correction of +0.49 eV for its periodic images, with the electrons' permittivity of 4.6 to 5.6 that our DFT code gives in PBEsol+U.", "Counted from the valence band's top, as the known error's measurements of such crystals are too, a shift tells as much of that top as of the atom's charge. Counted from the Fermi level, as most spectra are, the line would lie higher by up to that top's real distance from the conduction band. The top is r²SCAN's, whose error differs between kinds of state, so a small shift between two crystals with unlike tops may be the functional's.", "A positive shift is a higher binding energy than the reference's. The initial-state part is from the level's depth in the ground state, and the screening part is positive where the hole is screened less well than in the reference. Satellites, vibrations and surfaces are left out.", "The level's depth is from the crystal's own cell, and the screening part from two runs of the supercell with the same settings, with the hole and without. There the hole's atom is a species of its own, and the others may have softer PAW files.", "The reference was calculated at its measured structure.", "The remaining notes are on the crystal's structure and ground state.", "r²SCAN can choose the wrong magnetic order, or give one to a crystal that really has none."], "caution": "Some of these results are doubtful; see the notes after them.", "structure": {"cell": {"a": 5.247, "c": 7.489}, "sites": [["Ba", "1a", 0, 0, 0], ["Pd", "1b", 0, 0, 0.5], ["Cr", "2d", "1/3", "2/3", 0.2526], ["O", "2d", "1/3", "2/3", 0.0343], ["O", "6g", 0.0697, 0.3399, 0.3181]], "relaxed_in": "r²SCAN", "starting_structure": "a calculated one from the Alexandria database"}, "values": {"binding_energy_shift_eV": null, "counted_from": "the valence band's top", "reference_counted_from": "the Fermi level"}, "ground_state": {"method": "r²SCAN", "program": "our DFT code", "energy_above_hull_meV_per_atom": 40, "magnetic_order": "ferromagnetic", "kind_of_order_is_decided_in_this_method": false}, "notes_on_the_results": {"notes": ["Without any hole, VASP's electrons ended with other moments or a much narrower gap, and so not in the crystal's own state. These numbers are that other state's, and aren't counted as this crystal's values.", "These are the figures that aren't counted. Pd: 336.74 eV, which is 1.66 higher than in palladium: +0.57 from the level's depth in the ground state, and +1.09 from the screening of the hole.", "The spins were started in the crystal's ferromagnetic order. The reference, palladium, is calculated with no moments allowed, so any shift includes what the moments themselves do. The calculated moment on Pd, if it is real, would split the line into a multiplet. That is left out, since the level is averaged over both spins, so a spectrum's tallest peak may lie elsewhere. The hole changes its atom's valence moment from 1.1 to 0.5 μB. A real line then has satellites, and this is the energy of its best screened part.", "In r²SCAN, whose gaps are usually too narrow, the hole pulls an empty level down to the valence band, and 0.1 electrons fall into it. That makes the energy less sure than usual. If a real hole does so too, its line has satellites, and this is the energy of its best screened part.", "The remaining notes are on the crystal's structure and ground state.", "The magnetic order is undecided, since the lowest states are too close to rank with confidence.", "The gap depends on the order: in r²SCAN and on the same k-points, another state, with opposed spins and no net moment, has a gap that is 0.06 eV wider.", "Without a U, the gap in r²SCAN of a compound with moments on an open d shell can be several times too narrow."]}, "run_times": {"this_property": ["Our DFT code, PBEsol+U DFPT permittivity and Born charges with their ground state (12 atoms, 192 k-points, further k-points of its own for the field's response, spin-polarised): 32 s on 16 vCPUs (AMD EPYC).", "pydefect, image-charge correction: 2 s on 4 vCPUs (AMD EPYC).", "Its runs, timed or not, include those on its reference."]}}